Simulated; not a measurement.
{"reaction": "[Ru(C₂H₃O₂)₂(H₂O)₄]⁺ + C₂H₃O₂⁻ ⇌ [Ru(C₂H₃O₂)₃(H₂O)₃] + H₂O", "what": "Binding of C₂H₃O₂⁻, to give Ru(III) with 3 × acetate, at a net charge of 0", "ligand": {"name": "acetate", "as_a_neutral_molecule": "C₂H₄O₂", "SMILES_without_its_movable_protons,_and_with_its_donors_numbered": "[O-:1]C(C)=[O:2]"}, "about": "An equilibrium in water at 25 °C and infinite dilution, of the sort that decides what wet etches, cleans and polishes dissolve and keep in solution. A complex here has one central atom, and is given in its lowest form found, with whatever number of bound waters that has. Ions and ligands are crossed to fill series, so many of these species would really precipitate, polymerise or react further, or form too slowly to be seen, and none of that is considered.", "series": ["Binding of C₂H₃O₂⁻, to give M(III) with 3 × acetate, at a net charge of 0", "Binding of L, with a charge of −1, to give Ru(III) with 3 × L, at a net charge of 0", "Binding of C₂H₃O₂⁻, to give Ru(III) with n × acetate, at a net charge of +3 − n"], "method": {"solvent": "There are two models of the water, both inside a continuum. The fuller one gives each solute 12 explicit outer waters, beyond any that are bound to its centre. The other has no outer waters. The continuum has no hydrogen bonds, and hydrates small or highly charged ions too weakly, so without outer waters a reaction that neutralises charge is often too favourable by many powers of ten.", "structures": "The learned potential OrbMol-v2, with a cheap continuum and corrections from DFT, searched the number of bound waters, the donors, the protons' places, the shape and the conformation. The lowest forms were then relaxed in B3LYP-D4 by PySCF, in C-PCM water with SMD's radii, with def2-SVP on H to F, def2-TZVP on heavier atoms (less the main groups' f functions), and diffuse functions on N, chalcogens and halogens. They were ranked by their free energy in ωB97M-V, the main method, less 8 kJ/mol for each bound water, which is our estimate of its gain from outer waters. The lowest was given outer waters, as were any close second and any likely form with one or two more bound waters, which may last only among outer ones. The lowest of those was then taken, by that method and the potential's vibrations, or by DFT's own where those were in doubt. It's used in every method. The model with no outer waters uses the form from which that cluster was begun, which needn't be its own lowest. Except under its clusters, a species is described below as it is with no outer waters.", "outer_waters": "The learned potential searched about 250 arrangements of the outer waters on that form, and B3LYP-D4 relaxed the whole of the likeliest cluster in which the solute keeps its protons and ligands. Its vibrations are from one-sided differences of DFT's forces, less the potential's estimate of their anharmonic error. A solute X has the chemical potential of X(H₂O)₁₂, less that of (H₂O)₁₂ at a twelfth of the liquid's concentration. One minimum so stands for the liquid's many arrangements. Bound waters may come off as it relaxes, which leaves more than 12 outer ones, and those further ones are subtracted at water's own chemical potential. The solute's conformation isn't searched again among the waters, so it may keep an inner hydrogen bond that they would really open. A free ligand, or an ion with only water's ligands, usually has the mean of two or three independent searches. Any CCSD(T) value with outer waters is ωB97M-V's, plus what CCSD(T) changes in the reaction without them, in which each proton is for this counted as H₃O⁺ less H₂O. There is none if a species has another form among the waters.", "free_energies": "All methods share the terms for nuclear motion: a rigid rotor with B3LYP-D4's unscaled harmonic vibrations, from differences of its forces, with Grimme's free-rotor entropy for modes under about 100 cm⁻¹. Small imaginary wavenumbers, which waters' nearly free turns often give, count as real. The terms include the spin's multiplicity and the symmetry number, which for a complex and its clusters is that of its donors on the nearest ideal polyhedron, halved if it's chiral and its ligand isn't. A linear complex has the whole molecule's, if that is larger. Other forms, conformers and orbital degeneracy aren't counted. Solutes are at 1 mol/L, and water is the pure liquid.", "energies": "Final energies are single points by PySCF, in the def2-TZVPD basis with density fitting, in SMD's continuum of water at 25 °C, with SMD18's radii for Br and I and at least 2 Å for each metal. Elements past Kr have def2's scalar-relativistic core potentials, and there is no other relativity, no spin–orbit coupling and no counterpoise correction. The second continuum is C-PCM, with 1.2 times the van der Waals radii (1.32 Å for H, and at least 2.4 Å for metals) and no surface tensions. The values in a vacuum are on the same structures. There most ions with two or more negative charges don't bind their last electrons, which only the basis holds in. Open shells are unrestricted. Several fillings of the centre's open shell were tried where its levels lie close.", "water": "With outer waters, a water molecule's chemical potential is the step from (H₂O)₁₂ to (H₂O)₁₃, by the means of about 16 searches of each. Without them, it's that of one molecule in the continuum, at 55.34 mol/L.", "properties": "Charges, spins and Wiberg's bond orders are of ωB97M-V's orbitals in SMD, in intrinsic atomic orbitals that are built on the free atoms' Hartree–Fock orbitals. The frontier levels are that calculation's too, where the lowest empty one is often a diffuse state, and the dipole is about the centre of mass.", "tests": "Of 464 species that were searched again with twice the starts, 13 came out over 14 kJ/mol lower with outer waters, which is 2.5 powers of ten in a constant, and 13 as much higher. The largest fall was 25 kJ/mol. Of 925 searches of outer waters on ions that had several, 1 ended over 25 kJ/mol above their middle one, or the lower of two. Such a stray is left out, but wouldn't be noticed in a complex with a ligand, which nearly always has only one. In 189 reactions with no outer waters, ωB97M-V/def2-QZVPPD was 2.9 kJ/mol from the main method on average (4.2% of their free energies' mean size). In 189 reactions with no outer waters, ωB97M-V by Psi4 was 0.9 kJ/mol from the main method on average (1.3% of their free energies' mean size).", "runs": "The runs below include those on rival forms, whose warnings needn't apply to the forms that are used."}, "results": [{"model": "with 12 outer waters", "equation": "[Ru(C₂H₃O₂)₂(H₂O)₄]⁺ + C₂H₃O₂⁻ ⇌ [Ru(C₂H₃O₂)₃(H₂O)₃] + H₂O", "known_error": "Against 553 binding constants that were measured, or follow from measured constants, ωB97M-V's values with 12 outer waters were 2.5 powers of ten off on average (50% of their mean size), with a mean error of +1.8. The other methods' average misses were: PBE0-D3(BJ) 3.3, r²SCAN-D4 2.9, CCSD(T) 2.5 (on 131). Between like-charged cases that differ only in the ion or the ligand, the 2741 changes were off by 67% of their measured mean size, and 92% of the 1754 of a power of ten or more had the right sign. Within one oxidation state, the 2708 changes were off by 67% of their measured mean size, and 92% of the 1736 of a power of ten or more had the right sign. The check of ωB97M-V, whose marks were 2 powers of ten, 50% and 85%, was missed. For the 270 with a ligand that we class, like this one, as binding by one donor, the mean error was +0.3, with a standard deviation of 1.9. For the 47 with this case's charges, the mean error was +0.0, with a standard deviation of 2.1. For the 17 with this ligand, the mean error was +0.6, with a standard deviation of 1.3. Too few have this ion to give an error for those.", "scatter": "Independent searches of one solute's outer waters scatter by about 6 kJ/mol, which here is a standard deviation of about 1.5 in the value.", "log₁₀ K of binding": {"ωB97M-V": 1.8, "PBE0-D3(BJ)": 1.7, "r²SCAN-D4": 1.9}, "agreement": "The 3 methods agree in sign, and span 0.2, or 11% of ωB97M-V's value. They share the structures and the model of the water, whose errors aren't in that spread."}, {"model": "with no outer waters", "equation": "[Ru(C₂H₃O₂)₂(H₂O)₄]⁺ + C₂H₃O₂⁻ ⇌ [Ru(C₂H₃O₂)₃(H₂O)₃] + H₂O", "known_error": "Against 553 binding constants that were measured, or follow from measured constants, ωB97M-V's values with no outer waters were 9.3 powers of ten off on average (185% of their mean size), with a mean error of +9.3. The other methods' average misses were: PBE0-D3(BJ) 10.0, r²SCAN-D4 10.1, LC-ωPBE-D3(BJ) 10.4, CCSD(T) 9.1 (on 188). Between like-charged cases that differ only in the ion or the ligand, the 2741 changes were off by 121% of their measured mean size, and 93% of the 1754 of a power of ten or more had the right sign. Within one oxidation state, the 2708 changes were off by 120% of their measured mean size, and 93% of the 1736 of a power of ten or more had the right sign. The check of ωB97M-V, whose marks were 2 powers of ten, 50% and 85%, was missed. For the 270 with a ligand that we class, like this one, as binding by one donor, the mean error was +6.9, with a standard deviation of 5.1. For the 47 with this case's charges, the mean error was +7.4, with a standard deviation of 4.2. For the 17 with this ligand, the mean error was +5.8, with a standard deviation of 2.4. Too few have this ion to give an error for those.", "log₁₀ K of binding": {"ωB97M-V": 10.7, "PBE0-D3(BJ)": 11.5, "r²SCAN-D4": 12.4, "LC-ωPBE-D3(BJ)": 10.7}, "agreement": "The 4 methods agree in sign, and span 1.7, or 16% of ωB97M-V's value. They share the structures and the model of the water, whose errors aren't in that spread.", "in_another_continuum": {"ωB97M-V in C-PCM": 16.6}}], "free_energy's_parts_kJ_per_mol": {"ωB97M-V energy in a vacuum": -613.4, "ωB97M-V SMD solvation": 533.2, "B3LYP-D4 nuclear motion, with spin and symmetry": 18.9, "total with no outer waters": -61.3, "ωB97M-V change to the model with outer waters": 51.0, "total with 12 outer waters": -10.3}, "species": [{"species": "[Ru(C₂H₃O₂)₂(H₂O)₄]⁺", "spin": "doublet", "spins_tried": ["doublet"], "ωB97M-V_⟨S²⟩": 0.753, "coordination_number": 6, "shape": "octahedral", "opposite_each_other": ["H₂O and H₂O", "H₂O and carboxyl O of C₂H₃O₂", "H₂O and carboxyl O of C₂H₃O₂"], "bonds_to_the_centre": [{"donor": "carboxyl O of C₂H₃O₂", "B3LYP-D4_lengths_Å": [1.991, 1.992], "ωB97M-V_bond_orders": [0.51, 0.51]}, {"donor": "H₂O", "B3LYP-D4_lengths_Å": [2.079, 2.079, 2.083, 2.121], "ωB97M-V_bond_orders": [0.33, 0.33, 0.38, 0.3]}], "ωB97M-V_charges_e": {"Ru": 1.37, "C₂H₃O₂, on average": -0.53, "H₂O, on average": 0.17}, "ωB97M-V_spin_on_the_centre": 0.91, "most_positive_proton": {"on": "O", "ωB97M-V_charge_e": 0.45, "B3LYP-D4_bond_length_Å": 0.973}, "ωB97M-V_levels_eV": {"highest filled": -9.615, "lowest empty": -1.156}, "ωB97M-V_dipole_D": 14.59, "ωB97M-V_SMD_solvation_energy_kJ_per_mol": -343.4, "B3LYP-D4_zero_point_energy_kJ_per_mol": 537.8, "symmetry_number": 2, "searched": {"relaxations by the learned potential": 880, "constitutions ranked by DFT": 49, "forms that DFT began to relax": 19}, "other_forms": [{"form": "[Ru(C₂H₃O₂)(C₂H₄O₂)(OH)(H₂O)₃]⁺", "spin": "doublet", "shape": "octahedral", "donors": {"carboxyl O of C₂H₄O₂": 1, "carboxyl O of C₂H₃O₂": 1, "H₂O": 3, "OH": 1}, "the_ligands'_movable_protons_are_on": {"carboxyl O": 1}, "free_energy_above_it_with_no_outer_waters_kJ_per_mol": {"ωB97M-V": 4.6, "PBE0-D3(BJ)": 0.9, "r²SCAN-D4": -2.0, "LC-ωPBE-D3(BJ)": 3.6}}, {"form": "[Ru(C₂H₃O₂)₂(H₂O)₃]⁺", "spin": "doublet", "shape": "octahedral", "donors": {"carboxyl O of C₂H₃O₂": 3, "H₂O": 3}, "free_energy_above_it_with_no_outer_waters_kJ_per_mol": {"ωB97M-V": 10.4, "PBE0-D3(BJ)": 11.7, "r²SCAN-D4": 11.2, "LC-ωPBE-D3(BJ)": 10.3}}], "its_clusters_with_outer_waters": [{"hydrogen_bonds_given_to_the_outer_waters": 6, "hydrogen_bonds_taken_from_them": 3, "ωB97M-V_charge_on_them_e": 0.37, "B3LYP-D4_bonds_to_the_centre_Å": {"carboxyl O of C₂H₃O₂": [2.029, 2.042], "H₂O": [2.036, 2.041, 2.083, 2.102]}, "ωB97M-V_chemical_potential_less_that_with_no_outer_waters_kJ_per_mol": -41.7}]}, {"species": "C₂H₃O₂⁻", "spin": "singlet", "ωB97M-V_most_negative_donor's_charge_e": -0.8, "ωB97M-V_levels_eV": {"highest filled": -9.431, "lowest empty": 1.207}, "ωB97M-V_dipole_D": 5.56, "ωB97M-V_SMD_solvation_energy_kJ_per_mol": -301.2, "B3LYP-D4_zero_point_energy_kJ_per_mol": 126.5, "symmetry_number": 1, "searched": {"relaxations by the learned potential": 132, "constitutions ranked by DFT": 1, "forms that DFT began to relax": 1}, "its_clusters_with_outer_waters": [{"hydrogen_bonds_given_to_the_outer_waters": 0, "hydrogen_bonds_taken_from_them": 5, "ωB97M-V_charge_on_them_e": -0.38, "ωB97M-V_chemical_potential_less_that_with_no_outer_waters_kJ_per_mol": -10.3}, {"hydrogen_bonds_given_to_the_outer_waters": 0, "hydrogen_bonds_taken_from_them": 6, "ωB97M-V_charge_on_them_e": -0.39, "ωB97M-V_chemical_potential_less_that_with_no_outer_waters_kJ_per_mol": -15.6}, {"hydrogen_bonds_given_to_the_outer_waters": 0, "hydrogen_bonds_taken_from_them": 5, "ωB97M-V_charge_on_them_e": -0.39, "ωB97M-V_chemical_potential_less_that_with_no_outer_waters_kJ_per_mol": -14.6}]}, {"species": "[Ru(C₂H₃O₂)₃(H₂O)₃]", "spin": "doublet", "spins_tried": ["doublet"], "ωB97M-V_⟨S²⟩": 0.753, "coordination_number": 6, "shape": "octahedral", "opposite_each_other": ["H₂O and H₂O", "H₂O and carboxyl O of C₂H₃O₂", "carboxyl O of C₂H₃O₂ and carboxyl O of C₂H₃O₂"], "bonds_to_the_centre": [{"donor": "carboxyl O of C₂H₃O₂", "B3LYP-D4_lengths_Å": [2.016, 2.028, 2.039], "ωB97M-V_bond_orders": [0.46, 0.44, 0.41]}, {"donor": "H₂O", "B3LYP-D4_lengths_Å": [2.072, 2.096, 2.097], "ωB97M-V_bond_orders": [0.36, 0.34, 0.34]}], "ωB97M-V_charges_e": {"Ru": 1.35, "C₂H₃O₂, on average": -0.56, "H₂O, on average": 0.11}, "ωB97M-V_spin_on_the_centre": 0.92, "most_positive_proton": {"on": "O", "ωB97M-V_charge_e": 0.431, "B3LYP-D4_bond_length_Å": 0.972}, "ωB97M-V_levels_eV": {"highest filled": -9.228, "lowest empty": -0.917}, "ωB97M-V_dipole_D": 2.36, "ωB97M-V_SMD_solvation_energy_kJ_per_mol": -80.6, "B3LYP-D4_zero_point_energy_kJ_per_mol": 602.9, "symmetry_number": 2, "searched": {"relaxations by the learned potential": 264, "constitutions ranked by DFT": 18, "forms that DFT began to relax": 9}, "B3LYP-D4_harmonic_wavenumbers_cm⁻¹": "17 22 23 31 37 47 69 70 72 133 147 156 164 171 182 197 221 242 250 277 285 305 311 317 408 420 434 470 478 514 544 551 558 613 618 619 680 693 695 772 786 793 938 940 943 1020 1021 1024 1044 1045 1045 1048 1060 1089 1326 1329 1341 1393 1398 1403 1407 1407 1416 1422 1423 1435 1543 1557 1562 1600 1614 1620 2752 2950 2982 3046 3048 3048 3129 3129 3130 3169 3169 3170 3757 3758 3759", "B3LYP-D4_atoms_Å": "Ru 0.000 0.000 0.000; O -1.594 1.173 0.441; C -1.698 2.037 1.400; C -2.979 2.830 1.404; O -0.822 2.218 2.271; H -3.010 3.523 2.253; H -3.835 2.140 1.451; H -3.060 3.389 0.460; O 0.947 1.551 -0.874; C 1.009 1.806 -2.144; C 1.880 2.979 -2.508; O 0.401 1.154 -3.016; H 1.490 3.885 -2.018; H 1.909 3.126 -3.594; H 2.898 2.812 -2.123; O 1.560 -1.195 -0.545; C 1.567 -2.479 -0.658; C 2.779 -3.066 -1.332; O 0.640 -3.215 -0.247; H 3.695 -2.589 -0.954; H 2.824 -4.152 -1.183; H 2.714 -2.851 -2.411; O -1.008 -0.581 -1.744; O -0.910 -1.598 0.955; O 1.021 0.508 1.758; H -0.407 -2.397 0.561; H 0.430 1.244 2.120; H -1.954 -0.357 -1.715; H 1.887 0.909 1.572; H -0.584 0.035 -2.423; H -0.779 -1.615 1.918", "its_clusters_with_outer_waters": [{"hydrogen_bonds_given_to_the_outer_waters": 3, "hydrogen_bonds_taken_from_them": 6, "ωB97M-V_charge_on_them_e": 0.0, "B3LYP-D4_bonds_to_the_centre_Å": {"carboxyl O of C₂H₃O₂": [2.028, 2.039, 2.064], "H₂O": [2.053, 2.066, 2.088]}, "ωB97M-V_chemical_potential_less_that_with_no_outer_waters_kJ_per_mol": -13.2}], "the_first_cluster's_B3LYP-D4_atoms_Å": "Ru 0.000 0.000 0.000; O -1.711 1.006 0.470; C -1.908 1.908 1.367; C -3.315 2.445 1.427; O -1.027 2.321 2.156; H -3.388 3.287 2.126; H -3.988 1.636 1.754; H -3.640 2.755 0.422; O 0.734 1.636 -0.948; C 0.967 1.745 -2.224; C 1.663 3.014 -2.636; O 0.621 0.892 -3.061; H 0.944 3.846 -2.558; H 2.020 2.943 -3.670; H 2.497 3.232 -1.954; O 1.692 -1.018 -0.600; C 1.849 -2.292 -0.694; C 3.136 -2.755 -1.323; O 1.006 -3.119 -0.273; H 3.965 -2.516 -0.638; H 3.116 -3.836 -1.505; H 3.315 -2.211 -2.262; O -0.933 -0.709 -1.729; O -0.682 -1.660 1.024; O 0.911 0.634 1.727; H -0.183 -2.406 0.570; H 0.355 1.394 2.051; H -1.898 -0.445 -1.794; H 1.879 0.887 1.671; H -0.434 -0.208 -2.438; H -0.384 -1.694 1.988; O 3.347 3.777 2.023; H 3.199 4.070 2.935; H 2.461 3.850 1.581; O -3.521 -0.125 -1.800; H -3.794 0.801 -1.887; H -4.088 -0.656 -2.418; O -3.738 -3.703 -1.629; H -3.648 -3.130 -0.832; H -2.854 -3.638 -2.070; O 3.855 0.639 -0.985; H 4.611 0.080 -1.220; H 3.085 0.026 -0.957; O 2.972 -1.511 2.772; H 3.229 -0.605 2.499; H 3.627 -1.772 3.436; O 0.430 -5.271 -1.842; H 0.735 -4.613 -1.175; H -0.070 -5.930 -1.337; O 0.324 -1.928 3.438; H 0.045 -1.251 4.074; H 1.279 -1.734 3.259; O 0.944 3.852 0.718; H 0.950 3.100 0.082; H 0.256 3.581 1.354; O -1.309 -3.325 -2.872; H -0.691 -4.017 -2.544; H -1.041 -2.496 -2.425; O -3.473 -1.824 0.446; H -2.532 -1.804 0.712; H -3.545 -1.107 -0.220; O -4.920 -1.896 -3.294; H -5.880 -1.875 -3.165; H -4.592 -2.631 -2.710; O 3.505 1.073 1.692; H 3.753 0.970 0.740; H 3.557 2.043 1.882"}], "run_times": ["a search by a learned potential (OrbMol-v2, with a cheap continuum), with single points by B3LYP-D4 in C-PCM water in PySCF, 2 runs (30 atoms): 393 to 534 s each on 16 vCPUs (AMD EPYC).", "relaxation of the likeliest forms by B3LYP-D4 in C-PCM water, in PySCF, 4 runs (27 to 31 atoms): 667 to 2,596 s each on 16 vCPUs (AMD EPYC, Intel Xeon).", "a search by a learned potential (OrbMol-v2, with a cheap continuum), with single points and forces by B3LYP-D4 in C-PCM water in PySCF, 3 runs (30 to 34 atoms): 802 to 1,182 s each on 16 vCPUs (AMD EPYC).", "a search by a learned potential (OrbMol-v2, with a cheap continuum), with single points by B3LYP-D4 in C-PCM water in PySCF, 2 runs (3 to 7 atoms): 18 to 34 s each on 8 vCPUs (AMD EPYC, Intel Xeon).", "relaxation of the likeliest forms by B3LYP-D4 in C-PCM water, in PySCF, 2 runs (3 to 7 atoms): 17 to 29 s each on 4 vCPUs (AMD EPYC).", "vibrations by B3LYP-D4 in C-PCM water, in PySCF, 2 runs (3 to 7 atoms): 5 to 31 s each on 4 vCPUs (AMD EPYC).", "def2-TZVPD single points in PySCF, in four functionals in SMD water, and in ωB97M-V also in C-PCM and a vacuum, 4 runs (3 to 24 atoms): 11 to 1,735 s each on 4 vCPUs (AMD EPYC, Intel Xeon).", "def2-TZVPD single points in PySCF, in four functionals in SMD water, and in ωB97M-V also in C-PCM and a vacuum, 10 runs (27 to 31 atoms): 997 to 1,872 s each on 8 vCPUs (AMD EPYC, Intel Xeon).", "vibrations by B3LYP-D4 in C-PCM water, in PySCF, 3 runs (24 to 27 atoms): 1,054 to 1,275 s each on 16 vCPUs (AMD EPYC).", "a search of outer waters by a learned potential (OrbMol-v2, with a cheap continuum), 6 runs (43 to 67 atoms): 577 to 1,684 s each on 32 vCPUs (AMD EPYC, Intel Xeon).", "relaxation with outer waters by B3LYP-D4 in C-PCM water, in PySCF, 3 runs (63 to 67 atoms): 1,528 to 3,796 s each on 32 vCPUs (AMD EPYC, Intel Xeon).", "def2-TZVPD single points in PySCF, in three functionals in SMD water, 3 runs (63 to 67 atoms): 1,403 to 2,310 s each on 32 vCPUs (AMD EPYC).", "vibrations with outer waters by B3LYP-D4 in C-PCM water, in PySCF, 15 runs (43 to 67 atoms): 1,061 to 4,480 s each on 32 vCPUs (AMD EPYC, Intel Xeon).", "relaxation with outer waters by B3LYP-D4 in C-PCM water, in PySCF, 3 runs (43 atoms): 378 to 845 s each on 16 vCPUs (AMD EPYC).", "def2-TZVPD single points in PySCF, in three functionals in SMD water, 3 runs (43 atoms): 897 to 1,159 s each on 8 vCPUs (AMD EPYC).", "vibrations by B3LYP-D4 in C-PCM water, in PySCF (31 atoms): 1,460 s on 32 vCPUs (AMD EPYC)."]}